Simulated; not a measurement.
{"formula": "Cs2K3CuAs2", "space_group": "P6_3/mmc", "property": "effective masses", "method": {"name": "r²SCAN+rVV10 without spin–orbit coupling or phonons, as the bare bands' conductivity masses, averaged over each edge's carriers at 300 K", "program": "The DFT code and BoltzTraP2 26.3.1"}, "notes": ["A carrier's mass is the harmonic mean over directions.", "The distance to the next band is the least at one k-point, among the states within 0.1 eV of the edge."], "caution": "Some of these results are doubtful; see the notes after them.", "values": {"electron_mass_mₑ": 0.31, "electron_density_of_states_mass_mₑ": 0.3, "effective_density_of_conduction_states_at_300_K_per_cm3": 4.2e+18, "conduction_bottom_at": "Γ", "distance_to_the_next_conduction_band_eV": 0.43, "hole_mass_mₑ": 1.6, "hole_masses_by_direction_mₑ": {"in the ab plane": 2.4, "along c": 1.0}, "hole_density_of_states_mass_mₑ": 3.8, "effective_density_of_valence_states_at_300_K_per_cm3": 1.8e+20, "valence_top_at": "M", "distance_to_the_next_valence_band_eV": 0.0}, "structure": {"cell": {"a": 5.764, "c": 20.031}, "sites": [["Cs", "4f", "1/3", "2/3", 0.0506], ["K", "2c", "1/3", "2/3", 0.25], ["K", "4e", 0, 0, 0.1564], ["Cu", "2d", "1/3", "2/3", 0.75], ["As", "4f", "1/3", "2/3", 0.6354]], "relaxed_in": "r²SCAN+rVV10", "starting_structure": "a calculated one, made by putting other elements into a structure from the Materials Project or the Crystallography Open Database and relaxing it with the learned potential PET-OMat"}, "ground_state": {"method": "r²SCAN+rVV10", "program": "dft", "energy_above_hull_meV_per_atom": 10, "magnetic_order": "none"}, "notes_on_the_results": {"notes": ["The gap of these bands, 0.45 eV, is well under HSE06's with spin–orbit coupling, 0.88, so their edges may be other states than the real ones, or have other shapes.", "The remaining notes are on the crystal's structure and ground state.", "In r²SCAN+rVV10, a gap as narrow as this crystal's is often half the real one, or less."], "on_the_method": {"known_error": "These bands' gap is far from HSE06's, which our tests don't cover, and a light band's mass can then be off by a factor of two or more."}}, "run_times": {"this_property": ["r²SCAN+rVV10 single point with band energies, 6 runs (16 atoms, 72 k-points): from 15 s (bands at 238 k-points) to 49 s (bands at 320 k-points) on 16 vCPUs, summing to 3.4 min.", "BoltzTraP2, band interpolation and Boltzmann transport (16 atoms, 6 bands, 532 irreducible k-points): 8 s on 4 vCPUs (AMD EPYC).", "Together these used 55 vCPU-minutes."]}}